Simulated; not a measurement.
{"formula": "BaZrO3", "space_group": "I4/mcm", "property": "point defect", "of": {"defect": "interstitial O"}, "method": {"name": "HSE06 supercell at one k-point, with the atoms held where r²SCAN left them after a search in PBEsol, and corrected for its size", "program": "VASP 6.6.1, with our DFT code for the band gap and the permittivities, and pydefect 0.10.1 for the correction", "known_error": "This sort of defect wasn't checked systematically, but donors' levels deeper than 0.1 eV were 0.3 eV from measured ones on average, and anion vacancies' 0.5 eV."}, "notes": ["Charges from 0 to −2 were calculated, in a supercell of 60 atoms whose images lie 10.3 Å apart. There, at one mean-value k-point, away from Γ, VASP relaxed nine defect structures with PBEsol, and then, with r²SCAN, the best at each charge that the defect held. A relaxation stops, often at its first step in the second functional, once it is predicted to gain under 4 meV more in the first or 8 meV in the second, and that gain is counted. One that runs out of steps may have up to 50 meV left. The size correction (after Kumagai and Oba) uses a static permittivity of 53.", "Only its likeliest places were calculated, so a lower one may have been missed. Only the nearest neighbours are listed, so longer bonds may be left out.", "The remaining notes are on the crystal's structure and ground state.", "The gap in r²SCAN is typically 20 to 30% too narrow, by our tests."], "caution": "Some of these results are doubtful; see the notes after them.", "values": {"host_band_gap_eV": 4.7, "stable_charges": [0, -2], "further_charges_may_be_stable": true, "transition_levels": [{"charges": "0/-2", "above_valence_band_eV": 2.62, "below_conduction_band_eV": 2.08}]}, "structure": {"cell": {"a": 5.946, "c": 8.412}, "sites": [["Ba", "4b", 0, 0.5, 0.25], ["Zr", "4c", 0, 0, 0], ["O", "4a", 0, 0, 0.25], ["O", "8h", 0.2429, 0.7429, 0]], "relaxed_in": "r²SCAN", "starting_structure": "a calculated one from the Materials Project"}, "ground_state": {"method": "r²SCAN", "program": "our DFT code", "energy_above_hull_meV_per_atom": 0, "magnetic_order": "none"}, "notes_on_the_results": {"notes": ["VASP then ran HSE06 on three of the defect's structures and on the perfect cell, with the atoms held. Those are the states that were stable in r²SCAN or might become so, and the hybrid hasn't tested any other charge. The valence-band top is the perfect cell's highest level, moved by r²SCAN's step from its k-point to the true top, and the gap of 4.7 eV is HSE06's by our DFT code.", "As the Fermi level rises through the gap, the defect's charge goes from 0 to −2. (0/−2) lies 2.62 eV above the valence-band top and 2.08 eV below the conduction-band bottom. It takes more than one electron at once (negative U), and there the charge −1 lies 0.25 eV higher. No positive state was found to be stable in the gap.", "Counting from the valence-band top, the study from r²SCAN's energies, in the same gap, has (0/−2) at 2.52 eV.", "At a charge of −2, it has 2 Zr at 2.12 Å, 3 O at 2.30 to 2.56 Å and 2 Ba at 2.49 Å, and one O atom has moved 1.1 Å away from it. At a charge of 0, it has 1 O at 1.49 Å, and one O atom has moved 0.7 Å away from it.", "At a charge of 0, HSE06 leaves a force of 1.3 eV/Å, net of any in the perfect cell, on an atom, so that state might gain up to some tenths of an eV by relaxing.", "No run was made at a positive charge, since the search stops where PBEsol shows no level of the defect's own for more holes, so such a state isn't ruled out.", "HSE06 often makes so wide a gap too narrow, by a few tenths of an eV or, in the widest, by over 2 eV, so levels may lie further from one edge or both than is given, and one just inside the true gap may be missed."]}, "run_times": {"this_property": ["Our DFT code, r²SCAN single point, 2 runs (10 atoms): 7 s (75 k-points) and 11 s (245 k-points) on 4 vCPUs (AMD EPYC).", "Our DFT code, HSE06 single point (10 atoms, 75 k-points): 12 s on 16 vCPUs (AMD EPYC).", "Our DFT code, r²SCAN single point with band energies (10 atoms, 5×5×5 k-mesh, bands at 4 k-points): 5 s on 4 vCPUs (AMD EPYC).", "Our DFT code, r²SCAN DFPT Γ-point phonons, permittivity and Born charges with their ground state (10 atoms, 75 k-points, further k-points of its own for the field's response): 11 s on 16 vCPUs (AMD EPYC).", "pydefect, finite-size charge corrections, 8 runs: 2 to 3 s each on 4 vCPUs, summing to 22 s.", "Its runs, timed or not, include those on the perfect crystal, and the semilocal search for the defect's structures."]}}